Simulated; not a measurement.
{"formula": "BaYIn2", "space_group": "P4/mmm", "property": "Bader charges", "method": {"name": "r²SCAN, with Bader's analysis of the density", "program": "our DFT code", "known_error": "In our tests on over 100 crystals, our DFT code's and VASP's mean charges of an element differed by 0.01 e in the median, and by about 0.3 e at most, in perchlorates, where our DFT code's match a calculation with all the electrons."}, "notes": ["A Bader charge is not an oxidation state: in a salt it's usually smaller, and in an alloy it also counts how the atoms share the space.", "Our own script averages the atoms' charges, and gives any maximum of the density on a bond between two like atoms of a non-metal or metalloid to those atoms.", "Electrons between the atoms, as in an electride, count as an atom's unless the density has a maximum there."], "values": {"mean_charges_e": {"Ba": 1.11, "Y": 1.47, "In": -1.29}, "mean_basin_volumes_Å3": {"Ba": 30.4, "Y": 19.1, "In": 39.3}}, "structure": {"cell": {"a": 3.988, "c": 8.051}, "sites": [["Ba", "1a", 0, 0, 0], ["Y", "1b", 0, 0, 0.5], ["In", "2h", 0.5, 0.5, 0.298]], "relaxed_in": "r²SCAN", "starting_structure": "a calculated one from the Alexandria database"}, "ground_state": {"method": "r²SCAN", "program": "our DFT code", "energy_above_hull_meV_per_atom": 24, "magnetic_order": "none"}, "run_times": {"this_property": ["Our DFT code, r²SCAN single point with Bader charges (4 atoms, 1,620 k-points): 22 s on 4 vCPUs (AMD EPYC)."]}}